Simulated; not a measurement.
{"formula": "ScZrCr4", "space_group": "I-4m2", "property": "plasma frequency and Fermi velocity", "method": {"name": "r²SCAN", "program": "The DFT code and BoltzTraP2 26.3.1", "known_error": "In our tests on 28 metals, its plasma frequencies missed the measured ones by 13% in the median and were mostly too high, most of all in the magnets Fe and FeSn, at 1.7 and 2.6 times the measured."}, "notes": ["BoltzTraP2 interpolated the bands from 795 irreducible k-points. The sums over the Fermi surface are at 300 K, without spin–orbit coupling. The plasma frequency is Drude's, unscreened. All electrons are taken to have one mean free path λ, which isn't calculated. Correlations that make electrons heavier are left out.", "These are the figures of the magnetic order that is given, and can change much with that order.", "The remaining notes are on the crystal's structure and ground state.", "r²SCAN puts the magnetic metals Cr, Fe and Co too low in energy beside many of their compounds, so one that has been made can seem unstable, most of all where that element is among its competing phases.", "r²SCAN can give a metal moments that are too large, or that the real one lacks, and can choose the wrong order.", "r²SCAN's large moments on Cr made several metals' volumes over 5% too large in our tests."], "structure": {"cell": {"a": 5.457, "c": 6.925}, "sites": [["Sc", "2a", 0, 0, 0], ["Zr", "2c", 0, 0.5, 0.25], ["Cr", "8i", 0.2497, 0, 0.3756]], "relaxed_in": "r²SCAN", "starting_structure": "a calculated one from the Alexandria database"}, "values": {"plasma_frequency_eV": 2.5, "rms_fermi_velocity_1e5_m_per_s": 1.94, "resistivity_times_mean_free_path_1e-16_ohm_m2": 16.9, "lowest_plasma_frequency_eV": 2.07, "highest_plasma_frequency_eV": 3.19, "resistivity_times_mean_free_path_along_best_axis_1e-16_ohm_m2": 10.6, "resistivity_times_mean_free_path_along_worst_axis_1e-16_ohm_m2": 24.1}, "ground_state": {"method": "r²SCAN", "program": "dft", "energy_above_hull_meV_per_atom": 157, "magnetic_order": "antiferromagnetic"}, "notes_on_the_results": {"notes": ["The plasma frequency is 2.07 eV in the ab plane and 3.19 along c, with a root mean square of 2.50. On their own k-mesh, these sums have 1.09 states per eV and atom at the Fermi level.", "The resistivity times λ is 24.1 × 10⁻¹⁶ Ω m² in the ab plane and 10.6 along c, with a harmonic mean of 16.9.", "The remaining notes are on the crystal's structure and ground state.", "The crystal's relaxation began in space group F-43m with 6 atoms in the primitive cell, and didn't keep that symmetry."]}, "run_times": {"this_property": ["r²SCAN single point with band energies, 5 runs (6 atoms, 10×10×10 k-mesh, spin-polarised): from 27 s (bands at 125 k-points) to 36 s (bands at 795 k-points) on 16 vCPUs (AMD EPYC), summing to 2.6 min.", "BoltzTraP2, band interpolation and Boltzmann transport, 3 runs (6 atoms): from 8 s (10 bands, 125 irreducible k-points) to 9 s (14 bands, 795 irreducible k-points) on 4 vCPUs (AMD EPYC), summing to 26 s.", "Together these used 43 vCPU-minutes."]}}